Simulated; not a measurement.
{"formula": "CrBO3", "space_group": "R-3c", "property": "infrared spectrum", "method": {"name": "r²SCAN+U (U = 1 eV on Cr), from the harmonic vibrations at Γ and the Born charges, with those charges from Berry phases, and with the electronic permittivity in HSE06", "program": "dft", "known_error": "In our tests of r²SCAN on 200 measured infrared and Raman lines of 41 crystals, half of the frequencies were within 1.6% and nine in ten within 7%, soft ones worst, but no intensity was compared with a measurement; none of those tests was on a magnet."}, "notes": ["In our tests HSE06's electronic permittivity was 5% below the measured one in MnO, and 7 to 25% below PBEsol+U's in four oxides.", "By symmetry, the optical modes are A1g + 4Eg, seen in Raman spectra alone; 3A2u + 5Eu, seen in infrared spectra alone; and 2A1u + 3A2g, seen in neither.", "The lines are at their harmonic, transverse frequencies. Stability away from Γ wasn't calculated. Intensities are areas, averaged over directions and for a mole of the formula as it's written. A relative one has the largest as 100, and is null where symmetry forbids the line. Brackets give the direction of the field that is absorbed. Only the main shares of the kinetic energy are given. A line with no motion named may still stretch bonds.", "The remaining notes are on the crystal's structure and ground state.", "In our tests on oxides, the gap in r²SCAN with a U missed measured ones by 0.5 eV on average, and was about as often too wide as too narrow.", "r²SCAN+U can choose the wrong magnetic order, or give one to a crystal that really has none."], "caution": "The crystal's structure or ground state is in some doubt; see the notes after the results.", "values": {"infrared_active_lines": 8, "strongest_line_cm-1": 1231, "its_intensity_km_per_mol": 2778, "total_intensity_km_per_mol": 4637, "highest_polar_longitudinal_frequency_cm-1": 1392, "lines": [{"frequency_cm-1": 275, "symmetry": "Eu (⊥ c)", "relative_intensity": 0, "raman_active": false, "kinetic_energy": "O 88%", "motion": "turns BO₃ groups"}, {"frequency_cm-1": 304, "symmetry": "Eg", "relative_intensity": null, "raman_active": true, "kinetic_energy": "O 87%", "motion": "shifts BO₃ groups"}, {"frequency_cm-1": 313, "symmetry": "A2u (∥ c)", "relative_intensity": 6, "raman_active": false, "kinetic_energy": "O 64%, Cr 34%"}, {"frequency_cm-1": 329, "symmetry": "Eu (⊥ c)", "relative_intensity": 0, "raman_active": false, "kinetic_energy": "Cr 93%"}, {"frequency_cm-1": 381, "symmetry": "A2g", "relative_intensity": null, "raman_active": false, "kinetic_energy": "O 80%, B 20%", "motion": "shifts BO₃ groups"}, {"frequency_cm-1": 384, "symmetry": "A1u", "relative_intensity": null, "raman_active": false, "kinetic_energy": "Cr 99%"}, {"frequency_cm-1": 449, "symmetry": "A2u (∥ c)", "relative_intensity": 7, "raman_active": false, "kinetic_energy": "O 63%, Cr 19%, B 18%", "motion": "turns BO₃ groups"}, {"frequency_cm-1": 454, "symmetry": "Eg", "relative_intensity": null, "raman_active": true, "kinetic_energy": "O 93%", "motion": "turns BO₃ groups"}, {"frequency_cm-1": 468, "symmetry": "Eu (⊥ c)", "relative_intensity": 28, "raman_active": false, "kinetic_energy": "Cr 48%, O 44%", "motion": "stretches Cr–O"}, {"frequency_cm-1": 511, "symmetry": "A2g", "relative_intensity": null, "raman_active": false, "kinetic_energy": "O 73%, B 27%", "motion": "turns BO₃ groups"}, {"frequency_cm-1": 673, "symmetry": "Eg", "relative_intensity": null, "raman_active": true, "kinetic_energy": "O 94%", "motion": "bends BO₃ groups"}, {"frequency_cm-1": 676, "symmetry": "Eu (⊥ c)", "relative_intensity": 8, "raman_active": false, "kinetic_energy": "O 91%", "motion": "bends BO₃ groups"}, {"frequency_cm-1": 702, "symmetry": "A2u (∥ c)", "relative_intensity": 16, "raman_active": false, "kinetic_energy": "B 69%, O 30%", "motion": "bends BO₃ groups"}, {"frequency_cm-1": 740, "symmetry": "A2g", "relative_intensity": null, "raman_active": false, "kinetic_energy": "B 53%, O 47%", "motion": "bends BO₃ groups"}, {"frequency_cm-1": 935, "symmetry": "A1g", "relative_intensity": null, "raman_active": true, "kinetic_energy": "O 100%", "motion": "stretches B–O symmetrically"}, {"frequency_cm-1": 955, "symmetry": "A1u", "relative_intensity": null, "raman_active": false, "kinetic_energy": "O 99%", "motion": "stretches B–O symmetrically"}, {"frequency_cm-1": 1231, "symmetry": "Eu (⊥ c)", "relative_intensity": 100, "raman_active": false, "kinetic_energy": "B 73%, O 27%", "motion": "stretches B–O antisymmetrically"}, {"frequency_cm-1": 1263, "symmetry": "Eg", "relative_intensity": null, "raman_active": true, "kinetic_energy": "B 74%, O 26%", "motion": "stretches B–O antisymmetrically"}]}, "structure": {"cell": {"a": 4.585, "c": 14.305}, "sites": [["Cr", "6b", 0, 0, 0], ["B", "6a", 0, 0, 0.25], ["O", "18e", 0.3, 0, 0.25]], "relaxed_in": "r²SCAN+U (U = 1 eV on Cr)", "starting_structure": "a measured one from the Crystallography Open Database"}, "ground_state": {"method": "r²SCAN+U", "program": "dft", "energy_above_hull_meV_per_atom": 0, "magnetic_order": "ferromagnetic", "kind_of_order_is_decided_in_this_method": false}, "notes_on_the_results": {"notes": ["The Born charges, as means over directions and each element's atoms, are 3.35 for Cr, 2.37 for B and −1.91 for O.", "The remaining notes are on the crystal's structure and ground state.", "The magnetic order is undecided, since the lowest states are too close to rank with confidence.", "The gap depends on the order: in r²SCAN+U and on the same k-points, another state, with opposed spins and no net moment, has a gap that is 0.26 eV wider."]}, "run_times": {"this_property": ["r²SCAN+U finite-difference Γ-point phonons with their ground state (10 atoms, 196 k-points, spin-polarised): 1.7 min on 16 vCPUs (Intel Xeon).", "r²SCAN+U single point with Berry-phase polarisation (10 atoms, 7×7×7 k-mesh, spin-polarised): 25 s on 4 vCPUs (AMD EPYC).", "r²SCAN+U single point with Berry-phase polarisation, 5 runs (10 atoms, 7×7×7 k-mesh, spin-polarised): 34 to 39 s each on 16 vCPUs (AMD EPYC), summing to 3.0 min.", "HSE06 single point (10 atoms, 4×4×4 k-mesh, spin-polarised): 12 s on 16 vCPUs (AMD EPYC).", "HSE06 DFPT permittivity and Born charges with their ground state (10 atoms, 4×4×4 k-mesh, 4×4×4 k-mesh for the field's response in a reduced basis, 3×3×3 k-mesh for the exact exchange in that response, spin-polarised): 8.1 min on 16 vCPUs (AMD EPYC).", "Together these used 3.5 vCPU-hours."]}}